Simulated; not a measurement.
{"formula": "PrNiGe3", "space_group": "Cmmm", "property": "optical response and colour of a metal", "method": {"name": "r²SCAN", "program": "our DFT code", "known_error": "In our tests on 21 metals, its reflectance near 633 nm missed the measured one by 4 percentage points in the median, but by 19 to 28 in copper, TiN and AuAl₂, and in an earlier test by 38 in VN."}, "notes": ["The spectrum is that of independent particles, without local fields or spin–orbit coupling. The free electrons' damping isn't calculated, but taken as 0.1 eV. The transitions between bands are smeared by 0.1 eV, and their lifetimes, which would smooth peaks and dips, are left out.", "A reflectance is a flat surface's at normal incidence, and the colour is that of its mirror reflection in daylight. They and ε are means over polarisations. The film is free-standing and has that mean ε, and the sunlight is AM1.5G. The sphere is far smaller than the wavelength, and a value for a range is a mean over photon energy. The dip is the lowest clear local minimum from 390 to 750 nm, and its place is only rough.", "The 4f electrons of Pr are held in the core, so every transition from or to them is missing.", "The lowest plasmon is taken as the first energy at which ε₁ rises through zero with an ε₂ under 2, or under 5 if that zero is sharp. The strongest peak of energy loss can lie far higher. Over 8 eV ε₁ often grazes zero, so the plasmon can be many eV wide, and another zero could have counted. Its energy hasn't been tested against measurement.", "The remaining notes are on the crystal's structure and ground state.", "Pr is calculated as trivalent, with its 4f electrons held in the core, so their moment and levels are left out. Its PAW file is pslibrary's, regenerated with an added f projector that was set by agreement with VASP."], "caution": "The crystal's structure or ground state is in some doubt; see the notes after the results.", "values": {"unscreened_plasma_energy_of_free_electrons_eV": 3.9, "least_unscreened_plasma_energy_over_polarisations_eV": 2.43, "polarisation_of_plasmon_and_onset": "along a", "lowest_plasmon_eV": 15.65, "interband_onset_eV": null, "reflectance_percent": {"450 nm": 48, "550 nm": 52, "633 nm": 54, "650 nm": 55}, "permittivity_at_633_nm": {"ε1": 1.4, "ε2": 21}, "dip_in_reflectance": {"wavelength_nm": 410, "reflectance_percent": 46}, "interband_ε2": {"0.5 eV": 33, "0.75 eV": 28, "1 eV": 24, "1.25 eV": 28, "1.5 eV": 25, "2 eV": 20, "3 eV": 15, "5 eV": 11}, "colour_CIELAB": {"L*": 77, "a*": -1, "b*": 4, "C*": 4}, "sunlight_absorbed_by_an_opaque_piece_percent": 45, "daylight_through_a_10_nm_film_percent": 23, "width_of_hyperbolic_range_eV": 0.0, "absorption_of_a_small_sphere_in_water_um2_per_um3": {"400 to 700 nm": 14, "700 to 1350 nm": 4.5}, "mean_interband_ε2_from_800_to_2500_nm": 27}, "structure": {"cell": {"a": 4.147, "b": 21.775, "c": 4.191}, "sites": [["Pr", "4i", 0, 0.1682, 0], ["Ni", "4j", 0, 0.3923, 0.5], ["Ge", "4i", 0, 0.4435, 0], ["Ge", "4j", 0, 0.0566, 0.5], ["Ge", "4j", 0, 0.2843, 0.5]], "relaxed_in": "r²SCAN", "starting_structure": "a calculated one from the Materials Project"}, "ground_state": {"method": "r²SCAN", "program": "our DFT code", "energy_above_hull_meV_per_atom": 7, "magnetic_order_without_4f_moments": "none"}, "notes_on_the_results": {"notes": ["The free electrons' plasma energy is 3.90 eV (4.6 along a, 2.4 along b and 4.3 along c). The plasmon is given for light polarised along a, where the crystal conducts best. That polarisation's ε₁ first rises through zero at 1.00 eV, but with an ε₂ of 30 that is too damped to count as a plasmon. The lowest zero that is sharp, or has little loss, is the plasmon at 15.65 eV.", "For light polarised along a, the ε₂ of the transitions between bands is already over 1 at 0.3 eV, the lowest energy that is looked at, so no onset is given. A clear window, in which it stays under 1 just above the plasmon, is looked for only where the plasmon lies under 5 eV.", "At 633 nm, by axis, ε is −0.22 + 18i along a, 9.6 + 21i along b and −5.1 + 24i along c. Depending on the polarisation, it reflects 52% along a, 49% along b and 61% along c, a contrast of 12 points.", "The absorption of a small sphere of it in water has no strong, clear peak between 0.5 and 5 eV, but rises to 51 μm² per μm³ by 5 eV. The sphere's plasmon needs ε₁ near −3.5 and a small ε₂.", "From 1.58 eV to 2.85 eV, ε₁ is negative for one polarisation and positive for another, and that is the widest of several such stretches. But to count as hyperbolic it has to be larger in size than ε₂ in both, and no such range is 0.05 eV wide. Within that stretch it comes nearest at 2.16 eV, where ε is 2.2 + 18i along a, 11 + 22i along b and −4.8 + 19i along c.", "The remaining notes are on the crystal's structure and ground state.", "Learned potentials relaxed some other structures of this formula and put them higher, and DFT didn't calculate them, so one may still be lower."]}, "run_times": {"this_property": ["Our DFT code, r²SCAN single point with independent-particle optics (10 atoms, 432 k-points, 76 empty bands): 47 min on 4 vCPUs (AMD EPYC)."]}}